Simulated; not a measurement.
{"formula": "SrZnO2", "space_group": "Pnma", "property": "band gap under pressure", "method": {"name": "r²SCAN, from cells of slightly less and more volume with the shape and atoms relaxed, at 0 K", "program": "dft", "known_error": "In our tests of r²SCAN on nine mostly stiff crystals without moments, the gap's dE/d ln V was on average 1.0 eV from the measured one and its dE/dP 7 meV per GPa, though a soft crystal's error per GPa can be many times that."}, "notes": ["The remaining notes are on the crystal's structure and ground state.", "The gap in r²SCAN is typically 20 to 30% too narrow, by our tests."], "caution": "Some of these results are doubtful; see the notes after them.", "values": {"gap_slope_with_pressure_meV_per_GPa": null, "gap_slope_with_log_volume_eV": null, "least_direct_gap_slope_with_log_volume_eV": null, "hydrostatic_bulk_modulus_GPa": 103}, "structure": {"cell": {"a": 5.818, "b": 3.337, "c": 11.331}, "sites": [["Sr", "4c", 0.1924, 0.25, 0.1311], ["Zn", "4c", 0.2935, 0.25, 0.8689], ["O", "4c", 0.049, 0.25, 0.7418], ["O", "4c", 0.2619, 0.25, 0.4585]], "relaxed_in": "r²SCAN", "starting_structure": "a measured one from the Crystallography Open Database"}, "ground_state": {"method": "r²SCAN", "program": "dft", "energy_above_hull_meV_per_atom": 0, "band_gap_eV": 2.78, "magnetic_order": "none"}, "notes_on_the_results": {"notes": ["With 2% less and more volume (steps of 0.02 in ln V), and the shape and atoms relaxed, the pressure changes by +2.13 and −1.99 GPa, which is a bulk modulus of 103 GPa. Each 1% of volume changes a by 0.42%, b by 0.27% and c by 0.31%.", "The r²SCAN gap changes by +64 meV when squeezed and by −78 meV when stretched. Those make no single slope. The squeezed side alone gives a dE/d ln V of −3.22 eV and the stretched side −3.90, and neither counts as a result.", "The least direct gap changes by +64 meV when squeezed and by −78 meV when stretched. Those make no single slope. The squeezed side alone gives a dE/d ln V of −3.22 eV and the stretched side −3.90, and neither counts as a result.", "The remaining notes are on the crystal's structure and ground state.", "Learned potentials relaxed some other structures of this formula and put them higher, and DFT didn't calculate them, so one may still be lower."]}, "run_times": {"this_property": ["r²SCAN relaxation in a fixed cell, 6 runs (16 atoms, 180 k-points): from 29 s (1 step) to 50 s (6 steps) on 16 vCPUs, summing to 4.0 min.", "r²SCAN single point with band energies, 3 runs (16 atoms): from 30 s (48 k-points, bands at 36 k-points) to 37 s (40 k-points, bands at 36 k-points) on 4 vCPUs (Intel Xeon), summing to 1.7 min.", "Together these used 71 vCPU-minutes."]}}